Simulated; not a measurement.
{"formula": "AgSeF6", "space_group": "Fm-3m", "property": "orbital make-up of the electronic states", "method": {"name": "r²SCAN, with Löwdin's projections of the states", "program": "our DFT code", "known_error": "In our tests on 61 crystals, our DFT code and VASP agreed within 0.05 eV on a centre and 1 point on a share nine times in ten, but another choice of orbitals often changes a share by 10 to 60% of itself, and typically moves a centre by 0.1 eV, or by 0.3 for an early metal's d and 0.7 for a metal's p."}, "notes": ["Our DFT code projects the states on free atoms' orbitals, made orthogonal by Löwdin's method, and our own script averages over energy, so counts and shares are approximate.", "A shell's centre is the mean energy of the middle 80% of its filled states, over all its element's atoms, and its marks are the means around their 10% and 90% points. Its count includes its share of the bonds, so a formally empty shell has one too.", "What a shell has below the lowest energy that is counted, as in the 2s bands of N, O and F, is left out, so its count can be short.", "Energies are from the Fermi level, and states are counted down to −12 eV. A shell may have gaps between its marks, so its centre is a mean and needn't be a level. Weight in a distant band can pull a mark far out, and the centre too.", "Densities of states are of both spins, and are converged to about 5%, except beside narrow peaks and in dips. Those at the Fermi level are averaged over about 0.1 eV, so beside a steep edge they take in its tail.", "The rest of the states lies in shells that aren't named, such as most elements' outer s, or in no orbital, as between the atoms. Most metals' empty p shells aren't projected on, so their neighbours' counts and shares take in part of that weight.", "These states are calculated without spin–orbit coupling, which would split Se 4p."], "caution": "The crystal's structure or ground state is in some doubt; see the notes after the results.", "structure": {"cell": {"a": 8.29}, "sites": [["Ag", "4a", 0, 0, 0], ["Se", "4b", 0.5, 0.5, 0.5], ["F", "24e", 0.2751, 0, 0]], "relaxed_in": "r²SCAN", "starting_structure": "a calculated one from the Open Quantum Materials Database"}, "values": {"filled_shells": {"Ag 4d": {"electrons_per_atom": 9.6, "centre_eV": -1.97, "lower_mark_eV": -4.1, "upper_mark_eV": -1.2}, "Se 4p": {"electrons_per_atom": 1.5, "centre_eV": -8.16, "lower_mark_eV": -8.3, "upper_mark_eV": -5.9}, "F 2p": {"electrons_per_atom": 5.4, "centre_eV": -4.63, "lower_mark_eV": -7.4, "upper_mark_eV": -3.1}}, "states_at_the_fermi_level_per_eV_per_atom": 0.16, "mean_states_per_eV_per_atom_in_ranges_from_the_fermi_level": {"−1.5 to 0 eV": 0.26, "−0.3 to 0 eV": 0.15, "0 to 0.3 eV": 0.17, "0 to 1.5 eV": 0.083}, "shares_at_the_fermi_level_percent": {"F 2p": 50, "Ag 4d": 24, "Se 4p": 1, "the rest": 24}, "states_at_the_fermi_level_per_eV_per_atom_of_its_element": {"Ag 4d": 0.31, "Se 4p": 0.017, "F 2p": 0.1}}, "ground_state": {"method": "r²SCAN", "program": "our DFT code", "energy_above_hull_meV_per_atom": 74, "magnetic_order": "none"}, "notes_on_the_results": {"notes": ["Within 1.5 eV of the Fermi level the density of states, per eV and atom and averaged over about 0.1 eV, is highest (0.69) at −1.30 eV. It stays above half of that from −1.48 to −0.98 eV. Within 1.5 eV of the Fermi level it is lowest (0.000) at the upper end of that range.", "The remaining notes are on the crystal's structure and ground state.", "The crystal's relaxation began in space group P-1 with 8 atoms in the primitive cell, and ended within 0.03 Å of the higher symmetry of space group Fm-3m.", "In our runs, under 1% of the halogen-rich crystals that began from a measured structure were metals without moments. So the real crystal may distort, split its valences or take moments, and have a gap, though HSE06 seldom opened one in such a metal's own structure."]}, "run_times": {"this_property": ["Our DFT code, r²SCAN single point with density of states (8 atoms, 8×8×8 k-mesh, 14×14×14 k-mesh for the density of states): 18 s on 16 vCPUs (AMD EPYC)."]}}